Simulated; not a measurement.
{"defect": "N in place of C", "passivant": "H", "place": "3.8 Å into the 4H-SiC from interface 1, the Si face, (0001), of 4H-SiC under nitrided SiO₂", "stack": "nitrided SiO₂ on the polar faces of 4H-SiC", "series": ["H beside an impurity on one C site of 4H-SiC (at C131) in a stack of nitrided SiO₂ on the polar faces of 4H-SiC, by the impurity", "H beside N on the C site of 4H-SiC in a stack of nitrided SiO₂ on the polar faces of 4H-SiC, by its depth at interface 1, the Si face, (0001), of 4H-SiC under nitrided SiO₂"], "model": "The clean cell has 283 atoms and is 11.1 × 11.1 Å in the plane. It repeats 15 Å of 4H-SiC and 12 Å of amorphous SiO₂, with no vacuum. In the plane the 4H-SiC has r²SCAN's lattice constant (a = 3.078 Å). The film is one small, fully bonded network of about 2.3 g/cm³, which stands in for the glass. It has five N atoms near interface 1, but its band edges and permittivity are taken as the pure oxide's. Interface 1 has six Si–O and five Si–N bonds to the film, with one C adatom on three Si. Interface 2 has three C–Si and three C–O bonds to the film, with eight threefold N atoms in place of C. The cell is one of 48 networks that were annealed by switching bonds under a model of springs, with three H atoms on chosen sorts of site. The learned potential PET-MAD relaxed the lowest, and r²SCAN chose among eight for a low energy, a clean gap, a small field in the channel and a usual density. The cell was aged until 47 anneals and pushes with PET-MAD proposed nothing that r²SCAN put 0.01 eV lower. r²SCAN then relaxed its atoms and its period. A real interface has many local structures, and this is only one.", "method": "Plane-wave PAW DFT in our DFT code, with waves that fade out about a cutoff of 510 eV and end at 561, the one k-point (¼, ¼, ¼) and 0.01 eV of Gaussian smearing. The meta-GGA r²SCAN and the screened hybrid HSE06 each relaxed all the atoms, at a fixed lattice. The learned potential PET-MAD, which knows no charge, relaxed 50 starts of the bare defect and 76 with the passivant, and proposed their forms. Rough neutral single points, and then the relaxed states' orbitals, suggested which charges could be stable with the Fermi level between about -0.2 and 3.4 eV on HSE06's scale below. No charge past ±4 was tried, nor past ±2 in a cell that differs from the clean one only by an O atom or an added H. r²SCAN relaxed the likeliest forms, and any that were built by rule, with the charge +1, 0 or −1 when bare and +2, +1 or 0 with the passivant. In each charge that the bare defect or the passivated one held, it also relaxed any new form among the lowest two that another learned potential found from those forms and 32 or more distortions. For the bare and the passivated defect that search had two rounds, whose starts and forms are counted together, repeats included. The second had more and other distortions, and handed up to twice as many forms to r²SCAN. At the last, one or more charges were also relaxed from the next charge's atoms. HSE06 relaxed the lowest of them, and further starts. Each charge's lowest state was then solved again with a free spin and a search for lower electronic states. A charge counts only if it stays at the defect, and its periodic images are removed by this study's own solution of Komsa and Pasquarello's model for layered dielectrics. The single points are only of the charges that HSE06 holds. So small a cell can't show a shallow level. A layer's band edges are calculated apart, in the same functional on a k-mesh, and lined up by the potential at its inner atoms. They are the bulk material's, and lack a thin layer's confinement, though a monolayer's are those of the lone sheet. A crystal's have r²SCAN's shift from spin–orbit coupling, which nothing else has, and a glass's lie in the tails of its bands. No energy has vibrations or temperature.", "known_errors": "Against 10 measured activation energies of H₂'s reaction with dangling bonds and of the H's loss, with zero-point terms, HSE06 was 0.35 eV off on average (16% of their size). That missed our marks, but beat predicting no change between like cases. The others' mean misses were: HISS 0.36 eV (17%), r²SCAN 0.39 eV (18%). At the Si and Ge of a channel, its barriers counted from H₂ in the gas were on average 0.33 eV too low (21%), and its energies to free an H atom 0.48 eV too high (18%). Some of the measured barriers count from H₂ dissolved in the oxide, which could move that first error by 0.1 eV (6%) either way. Those are all in Si, SiGe, SiC or SiO₂, and no other material's, passivant's or step's energy was checked. r²SCAN's anharmonic X–H stretches were on average 2.6% from 12 measured ones, some of them on free surfaces. That failed our check, as it did no better between like cases than predicting no change. Against 10 measured levels of dangling bonds at Si and SiC under SiO₂, HSE06 was 0.58 eV off on average (28% of the gap). That failed our check, as it did no better between like cases than predicting no change. On Si its +1/0 levels were on average 0.31 eV too low (28%), and its 0/−1 levels 0.13 eV too high (12%). On SiC those of a C adatom over a second-layer C, which may not be the measured centre, were 2.01 eV too high (62%). On the hollow site, which was tried afterwards, its +1/0 level was 0.43 eV too low (13%), and its 0/−1 level 0.92 eV too high (28%). Against 46 measured levels of main-group defects in bulk crystals, placed in the middle of such stacks' channels, HSE06 gave a value for 43, and was 0.13 eV off on average (7% of the gap). That missed our marks, but beat predicting no change between like cases. Against 24 measured levels of transition metals placed likewise, HSE06 was 0.18 eV off on average (13% of the gap). That passed our check. Against 9 measured levels in insulators, which are less surely assigned, HSE06 gave a value for 7, and was 0.54 eV off on average (8% of the insulator's calculated gap), mostly too low. That missed our marks, but beat predicting no change between like cases. Against 36 measured valence offsets at insulators, HSE06 was 0.73 eV off on average (36% of their size), mostly too low. That missed our marks, but beat predicting no change between like cases. HSE06's isotropic hyperfine couplings were a median of 22% from 9 measured ones. That missed our marks, but beat predicting no change between like cases. A 4×4 k-mesh moved r²SCAN's formation energies of seven defects by up to 0.03 eV (about 1%) in a stack on Si that is 12 Å wide, and a Si vacancy's by 0.18 eV (about 5%) in one of 11 Å. The search for forms had one round unless the method says two, and it can miss a lower one, above all in a glass. After one round, a harder search put some charge over 0.1 eV lower in r²SCAN in 18 of 70 random defects, by 0.55 eV on average (19% of those formation energies) and up to 1.3. After two, a third round did so in 8 of 50 others, by 0.47 eV on average (23% of those formation energies) and up to 1.0. A state with fewer than two unpaired electrons had our DFT code's light search for lower electronic states, and its standard one lowered none of 180 such states. In 139 defects, VASP's r²SCAN levels on the same structures differed by 0.02 eV on average (0.8% of the first layer's HSE06 gap). In 73 cases drawn at random, a wider search from another seed found a passivated form over 0.1 eV lower in r²SCAN for 21, by up to 3.44 eV (74% of its binding energy). In 69 cases, VASP's r²SCAN binding energy on the same structures differed by 0.03 eV on average (0.5%).", "notes": ["The lone interstitial: In HSE06's charge +1 it brings the new bonds Si106–H284 and C121–H284. In HSE06's charge −1 it brings the new bonds Si76–H284, Si81–H284, Si87–H284 and Si116–H284.", "Bare: In HSE06's charge 0 the unpaired carrier is diffuse, with 29% of its spin near the defect and at most 14% on any atom, and the level +1/0 lies near or past a band edge. So that may be a shallow state which this small cell confines, and whose depth it can't give.", "Bare: At a level outside the gap of 4H-SiC, one of the two charges would in time give its carrier to those bands. It stays at the defect here, since this thin cell's gap is wider or its own atoms hold it.", "With the passivant: In charge +2 it lies 2.6 Å into the 4H-SiC from interface 1, the Si face, (0001), of 4H-SiC under nitrided SiO₂.", "With the passivant: In charge +1 it lies 2.6 Å into the 4H-SiC from interface 1, the Si face, (0001), of 4H-SiC under nitrided SiO₂.", "The interstitial H that some binding energies count from isn't at the named place in every charge. In HSE06 its charge −1 lies 7.1 Å into the 4H-SiC."], "conventions": "Edges, levels and orbitals count from each functional's own valence edge of 4H-SiC, where that layer comes nearest to the bare defect, though a lone interstitial inside that layer counts from the edge at its own place. A built-in field makes that edge vary with depth, which moves any energy that changes the charge. A binding energy is what it takes to remove the passivant, and a reaction energy is negative where passivation gives energy off. An energy at an edge or at mid-gap has the Fermi level there in 4H-SiC, and each defect in its lowest held charge. Atoms keep their numbers in the clean stack, added ones follow those, and z runs across the layers. Each near atom is at its periodic image nearest the defect, so a bond may cross the cell's edge. An IAO charge is an atom's charge in our DFT code's intrinsic atomic orbitals.", "band_edges_eV": {"HSE06": {"4H-SiC": {"valence": 0.0, "conduction": 3.13}, "amorphous SiO₂": {"valence": -2.52, "conduction": 4.96}}, "HISS": {"4H-SiC": {"valence": 0.0, "conduction": 3.67}, "amorphous SiO₂": {"valence": -2.9, "conduction": 5.65}}, "TASK": {"4H-SiC": {"valence": 0.0, "conduction": 2.96}, "amorphous SiO₂": {"valence": -2.34, "conduction": 6.16}}, "r²SCAN": {"4H-SiC": {"valence": 0.0, "conduction": 2.6}, "amorphous SiO₂": {"valence": -2.08, "conduction": 4.28}}, "G₀W₀ from HSE06, in the bulk crystal, on HSE06's scale, with no like correction to the defect's levels": {"known_error": "G₀W₀'s edges aren't shown to be better than the hybrids'. It has no vertex terms or vibrations, its gap of Si is 1.41 eV, or 26% over the 1.12 measured at room temperature, and a start from r²SCAN made seven crystals' gaps 6 to 15% narrower.", "4H-SiC": {"valence": -0.68, "conduction": 3.01}}}, "binding_energy_eV": {"against a free H atom": {"with both in charge +1": {"HSE06": -0.29, "HISS": -0.3, "r²SCAN": -0.1}, "with both in charge 0": {"HSE06": 2.32, "HISS": 2.41, "r²SCAN": 2.3}, "at the valence edge": {"HSE06": 1.82, "HISS": 2.17, "r²SCAN": 1.5}, "at mid-gap": {"HSE06": 0.5, "HISS": 0.35, "r²SCAN": 0.69}, "at the conduction edge": {"HSE06": 2.07, "HISS": 2.19, "r²SCAN": 1.99}}, "against interstitial H, as found at one place 4.9 Å into the 4H-SiC": {"at the valence edge, where HSE06 gives that the charge +1": {"HSE06": 0.16, "r²SCAN": 0.18}, "at mid-gap, where HSE06 gives that the charge +1": {"HSE06": 0.41, "r²SCAN": 0.67}, "at the conduction edge, where HSE06 gives that the charge −1": {"HSE06": 0.84, "r²SCAN": 0.84}}}, "reaction_energy_at_mid-gap_eV": {"exchanging atoms with H₂ molecules": {"HSE06": 1.77, "HISS": 1.91, "r²SCAN": 1.65}}, "effect on the gap of 4H-SiC": {"bare, it has the charge +1 across the gap, as a fixed charge or an ionised donor; with the passivant, it has a deep level in the gap": ["HSE06", "r²SCAN"], "bare, it has a deep level in the gap; with the passivant, it has a deep level in the gap": ["HISS", "TASK"]}, "lowest_held_charges_as_the_Fermi_level_rises_through_that_gap": {"bare": {"HSE06": ["+1"], "HISS": ["+1", "−1"], "TASK": ["+1", "−1"], "r²SCAN": ["+1"]}, "passivated": {"HSE06": ["+2", "0"], "HISS": ["+2", "0"], "TASK": ["+2", "0"], "r²SCAN": ["+2", "0"]}}, "charge_transition_levels_eV": {"bare": {"+1/0, which are never the lowest together in HSE06": {"HSE06": 3.39, "HISS": 3.89, "r²SCAN": 2.91}, "+1/−1": {"HSE06": 3.25, "HISS": 3.67, "TASK": 2.93, "r²SCAN": 2.79}, "0/−1, which are never the lowest together in HSE06": {"HSE06": 3.11, "HISS": 3.46, "r²SCAN": 2.67}}, "passivated": {"+2/+1, which are never the lowest together in HSE06": {"HSE06": 2.1, "HISS": 2.47, "TASK": 1.79, "r²SCAN": 1.6}, "+2/0": {"HSE06": 1.44, "HISS": 1.83, "TASK": 1.08, "r²SCAN": 1.06}, "+1/0, which are never the lowest together in HSE06": {"HSE06": 0.78, "HISS": 1.18, "TASK": 0.37, "r²SCAN": 0.51}}}, "agreement_of_the_functionals": {"spread_of_the_binding_energy_at_mid-gap": "0.34 eV, or 68% of HSE06's binding energy", "all_give_the_reaction_with_the_elements_one_sign": true}, "bare_at_mid-gap_in_HSE06": [{"charge": "+1", "net_spin_moment_mu_B": 0, "atoms": [{"atom": "N284", "bonds_angstrom": {"Si147": 1.901, "Si136": 1.91, "Si141": 1.918, "Si116": 1.934}, "bond_angles_degrees": [108.2, 109.0, 109.2, 109.8, 109.9, 110.6], "iao_charge": -0.91}], "new_bonds_angstrom": {"Si116–N284": 1.93, "Si136–N284": 1.91, "Si141–N284": 1.92, "Si147–N284": 1.9}, "largest_move_of_a_host_atom_angstrom": {"within 5 Å": 0.03, "beyond": 0.02}, "included_correction_for_periodic_images_eV": 0.07}], "passivated_in_HSE06": [{"charge": "+2", "net_spin_moment_mu_B": 0, "atoms": [{"atom": "N284", "bonds_angstrom": {"Si141": 1.861, "Si147": 1.904, "Si136": 1.912, "Si116": 1.92}, "bond_angles_degrees": [107.1, 109.2, 109.5, 109.8, 110.0, 111.3], "iao_charge": -0.92}, {"atom": "H285", "bonds_angstrom": {"C156": 1.097, "Si171": 1.836}, "bond_angles_degrees": [153.1], "iao_charge": 0.12}, {"atom": "C156", "bonds_angstrom": {"H285": 1.097, "Si141": 1.841, "Si174": 1.855, "Si172": 1.878}, "bond_angles_degrees": [92.3, 104.3, 110.2, 113.4, 113.5, 120.1], "iao_charge": -0.99, "iao_charge_in_the_clean_stack": -1.09}, {"atom": "Si171", "bonds_angstrom": {"N189": 1.686, "C155": 1.812, "C153": 1.828, "H285": 1.836}, "bond_angles_degrees": [80.2, 87.5, 107.8, 114.8, 121.4, 123.3], "iao_charge": 1.26, "iao_charge_in_the_clean_stack": 1.16}], "new_bonds_angstrom": {"Si116–N284": 1.92, "Si136–N284": 1.91, "Si141–N284": 1.86, "Si147–N284": 1.9, "C156–H285": 1.1, "Si171–H285": 1.84}, "broken_bonds_angstrom": {"C156–Si171": 2.86}, "largest_move_of_a_host_atom_angstrom": {"within 5 Å": 0.62, "beyond": 0.13}, "localised_orbitals": [{"eV": 2.45, "spin": "both", "filling": 0.0, "share_on_the_near_atoms": 0.53, "largest_shares": {"Si171": 0.23, "H285": 0.05, "C153": 0.05, "C181": 0.05}}], "included_correction_for_periodic_images_eV": 0.28}, {"charge": "+1", "net_spin_moment_mu_B": 1, "atoms": [{"atom": "N284", "bonds_angstrom": {"Si141": 1.873, "Si116": 1.902, "Si147": 1.905, "Si136": 1.916}, "bond_angles_degrees": [107.6, 108.7, 109.1, 109.7, 110.1, 111.6], "iao_charge": -0.92}, {"atom": "H285", "bonds_angstrom": {"C156": 1.093}, "iao_charge": 0.15}, {"atom": "Si171", "bonds_angstrom": {"N189": 1.716, "C155": 1.851, "C153": 1.864}, "bond_angles_degrees": [114.7, 120.4, 123.2], "iao_charge": 0.95, "iao_charge_in_the_clean_stack": 1.16}, {"atom": "C156", "bonds_angstrom": {"H285": 1.093, "Si141": 1.825, "Si174": 1.847, "Si172": 1.869}, "bond_angles_degrees": [95.9, 105.6, 106.1, 113.3, 113.5, 119.6], "iao_charge": -1.02, "iao_charge_in_the_clean_stack": -1.09}], "new_bonds_angstrom": {"Si116–N284": 1.9, "Si136–N284": 1.92, "Si141–N284": 1.87, "Si147–N284": 1.91, "C156–H285": 1.09}, "broken_bonds_angstrom": {"C156–Si171": 3.03}, "largest_move_of_a_host_atom_angstrom": {"within 5 Å": 0.81, "beyond": 0.26}, "hirshfeld_spins": {"Si171": 0.27, "C181": 0.12, "Si178": 0.07, "C153": 0.07}, "hyperfine_couplings_MHz": [{"atom": "Si171", "isotope": "Si-29", "isotropic": -243.5, "principal_values": [-343.2, -193.9, -193.5]}, {"atom": "C181", "isotope": "C-13", "isotropic": 149.8, "principal_values": [136.0, 139.1, 174.2]}, {"atom": "C153", "isotope": "C-13", "isotropic": 90.0, "principal_values": [83.8, 84.4, 101.9]}, {"atom": "C155", "isotope": "C-13", "isotropic": 54.6, "principal_values": [49.2, 49.6, 64.9]}], "localised_orbitals": [{"eV": 1.53, "spin": "up", "filling": 1.0, "share_on_the_near_atoms": 0.51, "largest_shares": {"Si171": 0.25, "C181": 0.12, "C153": 0.08, "C155": 0.07}}, {"eV": 2.97, "spin": "down", "filling": 0.0, "share_on_the_near_atoms": 0.43, "largest_shares": {"Si171": 0.18, "C181": 0.09, "C153": 0.06, "Si178": 0.06}}], "included_correction_for_periodic_images_eV": 0.06}, {"charge": "0", "net_spin_moment_mu_B": 0, "atoms": [{"atom": "N284", "bonds_angstrom": {"Si147": 1.845, "Si116": 1.861, "Si141": 1.939, "Si136": 1.949}, "bond_angles_degrees": [97.2, 110.2, 111.8, 111.8, 112.0, 112.9], "iao_charge": -0.94}, {"atom": "H285", "bonds_angstrom": {"Si136": 1.643, "Si141": 1.744}, "bond_angles_degrees": [118.9], "iao_charge": -0.3}], "new_bonds_angstrom": {"Si116–N284": 1.86, "Si136–N284": 1.95, "Si136–H285": 1.64, "Si141–N284": 1.94, "Si141–H285": 1.74, "Si147–N284": 1.85}, "largest_move_of_a_host_atom_angstrom": {"within 5 Å": 0.14, "beyond": 0.03}, "localised_orbitals": [{"eV": -0.04, "spin": "both", "filling": 1.0, "share_on_the_near_atoms": 0.68, "largest_shares": {"H285": 0.22, "C151": 0.07, "C121": 0.06, "C156": 0.06}}], "included_correction_for_periodic_images_eV": 0.0, "near_atoms_angstrom": {"H285": [-0.83, -0.21, 0.65], "N284": [0.83, 0.21, -0.65], "Si136": [-0.57, 1.33, 0.13], "Si141": [0.23, -1.48, 0.1], "C121": [-2.26, 0.97, -0.63], "C156": [0.31, -1.58, 1.97], "C124": [-1.42, -2.04, -0.6], "Si147": [2.48, 0.7, 0.01], "Si116": [0.76, 0.2, -2.51], "C151": [-0.52, 1.5, 2.1], "Si150": [-2.65, -0.74, 0.05], "Si172": [-0.96, -0.29, 2.61], "C122": [-0.07, 3.05, -0.67], "C162": [2.42, 0.67, 1.89], "C128": [1.57, -2.72, -0.56], "C165": [-2.69, -0.72, 1.96], "C125": [2.87, 2.42, -0.61], "C132": [3.72, -0.55, -0.59], "C102": [2.46, 0.69, -3.12]}}], "hydrogen's_vibrations_in_r²SCAN": {"charge": "0", "harmonic_modes_of_its_H_with_all_other_atoms_held_per_cm": [1293, 1450, 1693], "their_zero_point_energy_eV": {"H": 0.275, "D": 0.195}}, "higher_forms_with_the_passivant": {"charge +2": {"r²SCAN": [{"eV_higher": 0.47, "net_spin_moment_mu_B": 0, "new_bonds_angstrom": {"Si116–N284": 1.97, "Si136–N284": 1.91, "Si141–N284": 1.9, "Si147–N284": 1.9, "C156–H285": 1.1, "Si172–H285": 1.71}, "broken_bonds_angstrom": {"C156–Si172": 2.51}}, {"eV_higher": 0.59, "net_spin_moment_mu_B": 0, "new_bonds_angstrom": {"Si109–H285": 1.69, "Si116–N284": 1.94, "C124–H285": 1.11, "Si136–N284": 1.92, "Si141–N284": 1.91, "Si147–N284": 1.92}, "broken_bonds_angstrom": {"Si109–C124": 2.51}}, {"eV_higher": 0.64, "net_spin_moment_mu_B": 0, "new_bonds_angstrom": {"Si106–H285": 1.68, "Si116–N284": 1.97, "C121–H285": 1.1, "Si136–N284": 1.92, "Si141–N284": 1.93, "Si147–N284": 1.92}, "broken_bonds_angstrom": {"Si106–C121": 2.52}}, {"eV_higher": 0.85, "net_spin_moment_mu_B": 0, "new_bonds_angstrom": {"Si116–N284": 1.97, "C121–H285": 1.12, "Si136–N284": 1.89, "Si141–N284": 1.92, "Si147–N284": 1.93, "Si150–H285": 1.75}}, {"eV_higher": 0.91, "net_spin_moment_mu_B": 0, "new_bonds_angstrom": {"Si136–N284": 1.9, "Si141–N284": 1.9, "Si147–N284": 1.9, "N284–H285": 1.02}}, {"eV_higher": 0.99, "net_spin_moment_mu_B": 0, "new_bonds_angstrom": {"Si116–N284": 1.92, "Si141–N284": 1.89, "Si147–N284": 1.88, "N284–H285": 1.02}}, {"eV_higher": 1.12, "net_spin_moment_mu_B": 0, "new_bonds_angstrom": {"Si116–N284": 1.93, "Si136–N284": 1.89, "Si141–H285": 1.83, "Si147–N284": 1.88, "N284–H285": 1.02}}, {"eV_higher": 1.56, "net_spin_moment_mu_B": 0, "new_bonds_angstrom": {"Si116–N284": 1.99, "Si136–N284": 1.97, "Si141–N284": 1.94, "N284–H285": 1.04}}]}, "charge +1": {"HSE06": [{"eV_higher": 0.04, "net_spin_moment_mu_B": 1, "new_bonds_angstrom": {"Si116–N284": 1.93, "Si136–N284": 1.92, "Si141–N284": 1.92, "Si147–N284": 1.9, "C156–H285": 1.08}, "broken_bonds_angstrom": {"C156–Si172": 3.0}}], "r²SCAN": [{"eV_higher": 0.05, "net_spin_moment_mu_B": 1, "new_bonds_angstrom": {"Si116–N284": 1.94, "Si136–N284": 1.93, "Si141–N284": 1.92, "Si147–N284": 1.9, "C156–H285": 1.09}, "broken_bonds_angstrom": {"C156–Si172": 3.0}}, {"eV_higher": 0.36, "net_spin_moment_mu_B": 1, "new_bonds_angstrom": {"Si116–H285": 1.71, "Si136–N284": 1.86, "Si141–N284": 1.87, "Si147–N284": 1.86, "N284–H285": 1.11}}, {"eV_higher": 0.5, "net_spin_moment_mu_B": 1, "new_bonds_angstrom": {"Si116–N284": 1.92, "Si136–N284": 1.93, "Si136–H285": 1.82, "Si141–N284": 1.94, "Si147–N284": 1.88}}, {"eV_higher": 0.53, "net_spin_moment_mu_B": 1, "new_bonds_angstrom": {"Si116–N284": 1.97, "Si136–N284": 1.92, "Si141–N284": 1.93, "Si147–N284": 1.89}}, {"eV_higher": 0.6, "net_spin_moment_mu_B": 1, "new_bonds_angstrom": {"Si106–H285": 1.8, "Si116–N284": 1.97, "C121–H285": 1.09, "Si136–N284": 1.92, "Si141–N284": 1.92, "Si147–N284": 1.9}, "broken_bonds_angstrom": {"Si106–C121": 2.87}}, {"eV_higher": 0.77, "net_spin_moment_mu_B": 1, "new_bonds_angstrom": {"Si116–N284": 1.95, "C121–H285": 1.08, "Si136–N284": 1.9, "Si141–N284": 1.93, "Si147–N284": 1.91, "Si150–H285": 1.74}, "broken_bonds_angstrom": {"C121–Si150": 2.8}}]}, "charge 0": {"r²SCAN": [{"eV_higher": 0.28, "net_spin_moment_mu_B": 0, "new_bonds_angstrom": {"Si116–N284": 1.99, "Si116–H285": 1.63, "Si136–N284": 1.9, "Si141–N284": 1.91, "Si147–N284": 1.85}}, {"eV_higher": 1.26, "net_spin_moment_mu_B": 0, "new_bonds_angstrom": {"Si116–N284": 1.91, "Si136–N284": 1.95, "Si141–N284": 1.92, "Si147–N284": 1.9, "C156–H285": 1.09}, "broken_bonds_angstrom": {"C156–Si172": 3.19}}, {"eV_higher": 1.51, "net_spin_moment_mu_B": 0, "new_bonds_angstrom": {"Si116–N284": 1.89, "Si136–N284": 1.92, "Si141–N284": 1.89, "Si147–N284": 1.91, "C156–H285": 1.09, "Si168–Si171": 2.45, "Si171–Si178": 2.33}, "broken_bonds_angstrom": {"C156–Si171": 3.12}}]}}, "run_times": ["r²SCAN relaxation in our DFT code, 20 runs (283 to 284 atoms): 42 to 168 s each on 16 vCPUs (AMD EPYC).", "search of the defect's forms with the learned potential PET-MAD, 6 runs (283 to 284 atoms): 302 to 948 s each on 16 vCPUs (AMD EPYC).", "r²SCAN single point with a search for lower states in our DFT code, 4 runs (283 to 284 atoms): 96 to 129 s each on 16 vCPUs (AMD EPYC).", "r²SCAN rough single points on the proposed forms in our DFT code, 17 runs (283 to 284 atoms): 27 to 123 s each on 16 vCPUs (AMD EPYC, AMD EPYC 9755, Intel Xeon, Intel Xeon 6975P-C).", "r²SCAN relaxation in our DFT code, 42 runs (283 to 284 atoms): 10 to 23 s each on one H100.", "relaxations with a learned potential, and not DFT, 18 runs (283 to 284 atoms): 7 to 36 s each on one shared H100.", "r²SCAN single point with a search for lower states in our DFT code, 8 runs (283 to 284 atoms): 11 to 18 s each on one H100.", "HSE06 relaxation in our DFT code, 6 runs (283 to 284 atoms): 188 to 584 s each on 16 vCPUs (AMD EPYC).", "HSE06 single point with a search for lower states in our DFT code, 9 runs (283 to 284 atoms): 31 to 46 s each on one H100.", "HSE06 relaxation in our DFT code, 9 runs (283 to 284 atoms): 17 to 32 s each on one H100.", "HISS single point with a search for lower states in our DFT code, 6 runs (283 to 284 atoms): 47 to 82 s each on one H100.", "HISS single point with a search for lower states in our DFT code (283 atoms): 56 s on one H200.", "TASK single point with a search for lower states in our DFT code, 6 runs (283 to 284 atoms): 11 to 19 s each on one H100.", "TASK single point with a search for lower states in our DFT code (283 atoms): 86 s on 16 vCPUs (AMD EPYC).", "r²SCAN displacements of hydrogen in our DFT code (284 atoms): 258 s on 16 vCPUs (AMD EPYC 9755).", "HSE06 relaxation in our DFT code (284 atoms): 21 s on one H200.", "HSE06 single point with a search for lower states in our DFT code, 2 runs (284 atoms): 29 to 39 s each on one H200."]}